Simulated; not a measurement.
{"formula": "Tl3OCl", "space_group": "P6_3/mmc", "property": "relaxed structure and formation energy", "method": {"name": "r²SCAN+rVV10", "program": "our DFT code"}, "notes": ["A learned potential took the relaxation's first steps, and DFT finished it. No distortion of lower symmetry was looked for, except any that an order of spins or orbitals brings, so the crystal may be unstable against one.", "The values with spin–orbit coupling rest on a further run, with no atom moved. All the others leave it out. In our tests on six compounds, our DFT code and VASP differed by 0.01 eV per atom on average in the coupling's effect on the formation energy.", "The hull is built from a list of measured and predicted phases of these elements, in the same method. Most of those were relaxed by a learned potential and then loosely by DFT, which in a few left the potential's cell as it was.", "Without spin–orbit coupling, which lowers free atoms of Tl, Pb, Bi and Po, the cohesive energy is too high.", "The formation energy is relative to hcp Tl, O₂ molecules and Cl₂ molecules.", "Our list of phases has no other structure of this formula, so none was compared.", "The gap in r²SCAN+rVV10 is typically 20 to 30% too narrow, by our tests.", "With spin–orbit coupling a gap in r²SCAN+rVV10 is usually too narrow, so it needn't be nearer the real one than the gap without."], "structure": {"cell": {"a": 6.866, "c": 6.231}, "sites": [["Tl", "6h", 0.8334, 0.6668, 0.25], ["O", "2a", 0, 0, 0], ["Cl", "2c", "1/3", "2/3", 0.25]], "relaxed_in": "r²SCAN+rVV10", "before_relaxation": {"source": "a calculated one from the Open Quantum Materials Database", "space_group": "P6_3/mmc", "cell": {"a": 6.994, "c": 6.399}, "sites": [["Tl", "6h", 0.8344, 0.6688, 0.25], ["O", "2a", 0, 0, 0], ["Cl", "2c", "1/3", "2/3", 0.25]]}}, "values": {"formation_energy_eV_per_atom": -0.86, "energy_above_hull_meV_per_atom": 34, "cohesive_energy_eV_per_atom": 3.1, "band_gap_eV": 1.62, "gap_is_direct": true, "least_direct_gap_eV": 1.62, "density_g_per_cm3": 8.68, "volume_Å3_per_atom": 25.44, "magnetic_order": "none", "formation_energy_with_spin_orbit_eV_per_atom": -0.778, "band_gap_with_spin_orbit_eV": 1.39, "least_direct_gap_with_spin_orbit_eV": 1.39, "dimensions_of_bonding": 3, "is_polar": false, "nearest_neighbours_Å": {"Tl–O": 2.52, "Tl–Cl": 3.43}, "neighbours": {"Tl": "2 O at 2.52 Å (76° apart), 8 Tl (4 at 3.43 and 4 at 3.69 Å) and 4 Cl (2 at 3.43 and 2 at 3.69 Å)", "O": "6 Tl at 2.52 Å", "Cl": "12 Tl (6 at 3.43 and 6 at 3.69 Å)"}, "lowest_mixture_of_other_formulas": [{"formula": "Tl2O", "space_group": "R-3m", "share_of_atoms": 0.6, "formation_energy_eV_per_atom": -0.68, "structure_is_from": "the Materials Project"}, {"formula": "TlCl", "space_group": "Pm-3m", "share_of_atoms": 0.4, "formation_energy_eV_per_atom": -1.214, "structure_is_from": "the Materials Project"}], "energy_above_that_mixture_meV_per_atom": 34}, "notes_on_the_results": {"notes": ["Through its 2 O and 4 Cl, Tl shares faces with 8 Tl, edges with 4 Tl, and corners with 22 Tl (Tl–O/Cl–Tl 115 to 180°).", "The relaxed crystal is itself among the listed phases, one from OQMD.", "No moments survive from a start with parallel spins.", "The band gap is direct, at M."], "on_the_method": {"known_error": "On compounds with a large volume per atom in our tests, it missed measured formation enthalpies by 0.06 eV per atom and volumes by 1.7% on average. Its competing phases and elements may have used any of our builds. Put on one zero, their energies agreed within 0.13 meV per atom in nine of ten, but about one magnetic run in fifty ended in another state."}}, "run_times": {"relaxation_and_ground_state": ["The learned potential PET-MAD, first guess at the structure, which DFT may not use (10 atoms): 11 s on 4 vCPUs (Intel Xeon).", "Our DFT code, r²SCAN+rVV10 single point, 2 runs (10 atoms): 7 s (36 k-points) and 14 s (4×4×4 k-mesh, spin-polarised) on 4 vCPUs (Intel Xeon 6975P-C).", "Our DFT code, r²SCAN+rVV10 relaxation, 2 runs (10 atoms): 9 s (6×6×6 k-mesh, 2 steps) and 12 s (4×4×4 k-mesh, 6 steps) on 4 vCPUs.", "Our DFT code, r²SCAN+rVV10 single point with band energies, 2 runs (10 atoms, 4×4×4 k-mesh): 7 s (bands at 8 k-points) and 8 s (bands at 40 k-points) on 4 vCPUs.", "Our DFT code, r²SCAN+rVV10+SOC single point with band energies (10 atoms, 36 k-points, bands at 8 k-points): 10 s on 4 vCPUs (AMD EPYC 9R45).", "Our DFT code, r²SCAN+rVV10+SOC single point with band energies (10 atoms, 36 k-points, with a search for the band edges over many further k-points): 3 s on one H100 GPU.", "Together these used 5.2 vCPU-minutes and 3 s of an H100."]}}